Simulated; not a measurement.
{"formula": "NbOBr2", "space_group": "C2", "property": "second-order optical susceptibility", "method": {"name": "r²SCAN perturbation theory to third order, for the electrons at low frequency with the ions held, on the structure from r²SCAN+rVV10", "program": "The DFT code, with our own scripts for the figures over directions", "known_error": "In our tests on CdTe, ZnGeP₂, GaAs and ZnO, whose gaps in r²SCAN are under 1.5 eV, the largest entries were 1.2, 1.2, 1.35 and 3.2 times those measured with infrared light (ZnO's by Zu et al., arXiv:2304.14532), and a smaller entry was far rougher."}, "notes": ["The response has local fields but no excitons, and keeps r²SCAN's own gap, which is about 1.1 eV on its k-mesh, though a mesh can miss the band edges.", "d is half of χ⁽²⁾, in Voigt's notation with x along a, y along b and z normal to both. Symmetry, and Kleinman's at low frequency, gives the entries that aren't listed, and all change sign in the inverted crystal.", "A powder's d is Kurtz and Perry's root mean square over orientations, which ignores phase matching. The largest d is a size, without its sign."], "caution": "The crystal's structure or ground state is in some doubt; see the notes after the results.", "structure": {"cell": {"a": 13.946, "b": 3.874, "c": 7.015, "beta": 105.41}, "sites": [["Nb", "4c", 0.0004, 0, 0.2858], ["O", "4c", 0.001, 0.5308, 0.2789], ["Br", "4c", 0.1323, 0.0418, 0.0688], ["Br", "4c", 0.1557, 0.0362, 0.584]], "relaxed_in": "r²SCAN+rVV10", "starting_structure": "a calculated one from the Materials Project"}, "values": {"powder_d_pm_per_V": 10.5, "largest_d_with_pump_and_harmonic_polarised_alike_pm_per_V": 25.5, "light_polarised_for_that_d": "along b", "d_pm_per_V": {"d22": 25.5, "d23": -3.72, "d14": 1.56, "d16": -1.32}, "refractive_indices_for_light_polarised": {"at θ = 75° from z and φ = 0° from x": 2.045, "along b": 2.303, "along c": 2.607}, "miller_ratio_pm_per_V": 0.121}, "ground_state": {"method": "r²SCAN+rVV10", "program": "dft", "energy_above_hull_meV_per_atom": 0, "magnetic_order": "none"}, "notes_on_the_results": {"notes": ["Miller's ratio is the powder's d over the cube of the mean linear susceptibility. The run bounds its own numerical error at 0.08 pm/V in an entry of d.", "The remaining notes are on the crystal's structure and ground state.", "At its size, the gap in r²SCAN+rVV10 is typically 20 to 40% too narrow, by our tests, and can be under half the real one."]}, "run_times": {"this_property": ["r²SCAN DFPT Raman tensors and χ⁽²⁾ with their ground state (8 atoms, 144 k-points, 405-point k-mesh for the density and further k-points of its own for the field's response): 50 s on 16 vCPUs (AMD EPYC)."]}}